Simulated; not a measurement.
{"formula": "HgAs2", "space_group": "I4_122", "property": "relaxed structure and formation energy", "method": {"name": "r²SCAN+rVV10", "program": "our DFT code"}, "notes": ["A learned potential took the relaxation's first steps, and DFT finished it. No distortion of lower symmetry was looked for, except any that an order of spins or orbitals brings, so the crystal may be unstable against one.", "The values with spin–orbit coupling rest on a further run, with no atom moved. All the others leave it out. In our tests on six compounds, our DFT code and VASP differed by 0.01 eV per atom on average in the coupling's effect on the formation energy.", "The hull is built from a list of measured and predicted phases of these elements, in the same method. Most of those were relaxed by a learned potential and then loosely by DFT, which in a few left the potential's cell as it was.", "The states at the Fermi level are averaged over about 0.1 eV."], "values": {"formation_energy_eV_per_atom": 0.037, "energy_above_hull_meV_per_atom": 37, "cohesive_energy_eV_per_atom": 2.25, "band_gap_eV": 0.0, "states_at_fermi_level_per_eV_per_atom": 0.11, "unenhanced_sommerfeld_coefficient_mJ_per_K2_per_mol_of_atoms": 0.26, "density_g_per_cm3": 7.66, "volume_Å3_per_atom": 25.33, "magnetic_order": "none", "formation_energy_with_spin_orbit_eV_per_atom": 0.026, "band_gap_with_spin_orbit_eV": 0.0, "states_at_fermi_level_with_spin_orbit_per_eV_per_atom": 0.1, "dimensions_of_bonding": 3, "is_polar": false, "nearest_neighbours_Å": {"As–As": 2.44, "Hg–As": 2.73}, "neighbours": {"Hg": "4 As at 2.73 Å [HgAs₄, with angles of 98, 100 and 134°]", "As": "2 As at 2.44 Å (104° apart) and 2 Hg at 2.73 Å"}, "lowest_mixture_of_other_formulas": [{"formula": "As", "share_of_atoms": 0.667}, {"formula": "Hg", "share_of_atoms": 0.333}], "energy_above_that_mixture_meV_per_atom": 37}, "structure": {"cell": {"a": 7.963, "c": 4.793}, "sites": [["Hg", "4a", 0, 0, 0], ["As", "8f", 0.4384, 0.25, 0.125]], "relaxed_in": "r²SCAN+rVV10", "before_relaxation": {"source": "a calculated one from the Alexandria database", "space_group": "I4_122", "cell": {"a": 8.181, "c": 4.871}, "sites": [["Hg", "4a", 0, 0, 0], ["As", "8f", 0.4357, 0.25, 0.125]]}}, "notes_on_the_results": {"notes": ["Through its 4 As, Hg shares corners with 4 Hg (Hg–As–Hg 159°).", "The formation energy is relative to solid Hg and grey As.", "Another structure of this formula, one from Alexandria in space group P-3m1, is level with the crystal, and its volume is about 7% larger.", "The relaxed crystal is itself among the listed phases, one built by analogy with a form of CdAs₂.", "No lower state came from starting with parallel spins.", "Its electrons could fill whole bands, but these overlap the next by at least 0.89 eV."], "on_the_method": {"known_error": "On compounds with a large volume per atom in our tests, it missed measured formation enthalpies by 0.06 eV per atom and volumes by 1.7% on average. Its competing phases and elements may have used any of our builds. Put on one zero, their energies agreed within 0.13 meV per atom in nine of ten, but about one magnetic run in fifty ended in another state."}}, "run_times": {"relaxation_and_ground_state": ["The learned potential PET-MAD, first guess at the structure, which DFT may not use (6 atoms): 11 s on 4 vCPUs (AMD EPYC).", "Our DFT code, r²SCAN+rVV10 single point, 5 runs (6 atoms): from 10 s (81 k-points, spin-polarised) to 24 s (768 k-points) on 4 vCPUs (AMD EPYC), summing to 71 s.", "Our DFT code, r²SCAN+rVV10 relaxation (6 atoms, 256 k-points, 6 steps): 15 s on 4 vCPUs (AMD EPYC).", "Our DFT code, r²SCAN+rVV10 single point with band energies (6 atoms, 320 k-points, bands at 145 k-points): 9 s on 16 vCPUs (Intel Xeon).", "Our DFT code, r²SCAN+rVV10 single point with density of states (6 atoms, 6×6×6 k-mesh, 12×12×12 k-mesh for the density of states): 11 s on 16 vCPUs (AMD EPYC).", "Our DFT code, r²SCAN+rVV10+SOC single point with density of states (6 atoms, 6×6×6 k-mesh, 12×12×12 k-mesh for the density of states): 28 s on 16 vCPUs (AMD EPYC).", "Together these used 19 vCPU-minutes."]}}